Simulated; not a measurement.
{"formula": "Ta6Fe16Si7", "space_group": "Fm-3m", "property": "surface energy and work function", "of": {"face": "(1 0 0)", "terminations": ["4 Fe, with 4 Fe at 0.63 Å and Ta at 0.93 Å beneath it as cut", "Ta4Si3, with 4 Fe at 1.30 Å beneath it as cut"]}, "method": {"name": "r²SCAN on a slab", "program": "dft", "known_error": "In our r²SCAN tests on four faces of Fe and Ni, work functions were 0.25 to 1.0 eV too low, and Fe's mean surface energy matched measurement; other magnets' are untested."}, "notes": ["The slab was started in the crystal's magnetic order, and no other was tried at the face.", "The surface stress is rough: in our test on one face of a metal, it went from 0.8 to 1.9 N/m with the mesh and the thickness.", "The moments are sizes, for each element's outermost atoms, however deep those lie. Each is within a sphere whose radius is about 0.4 of its atom's shortest bond, so a change in that bond at the face changes the value by that alone.", "The cut breaks 24.8 Ta–Fe (2.75 to 2.81 Å), 18.6 Fe–Si (2.32 to 2.45 Å), 6.2 Fe–Fe (2.61 Å), 6.2 Ta–Si (2.88 Å) and 6.2 Ta–Ta (3.16 Å) bonds per nm², for the two new faces together.", "The slab's two sides differ, so its energy and stress are their means, and any pair of numbers is in the order of the terminations.", "The slab is bare and stoichiometric. A learned potential (PET-OMat) chose its cut and starting positions, from which r²SCAN relaxed it, with its middle held. A reconstruction may have been missed, and no other thickness was tried.", "The values leave out spin–orbit coupling.", "The remaining notes are on the crystal's structure and ground state.", "r²SCAN puts the magnetic metals Cr, Fe and Co too low in energy beside many of their compounds, so one that has been made can seem unstable, most of all where that element is among its competing phases.", "r²SCAN can give a metal moments that are too large, or that the real one lacks, and can choose the wrong order."], "caution": "The crystal's structure or ground state is in some doubt; see the notes after the results.", "values": {"mean_surface_energy_J_per_m2": 2.5, "work_function_eV": [4.23, 4.19], "mean_tensile_surface_stress_averaged_over_directions_N_per_m": 2.7, "outer_atoms_move_out_from_slab_middle_A": [{"Fe": -0.09}, {"Ta": -0.2, "Si": 0.16}], "moment_within_spheres_of_topmost_atoms_μB": [{"Fe": 2.91}, {"Fe": 2.21}], "their_moment_within_spheres_in_the_crystal_μB": [{"Fe": 2.29}, {"Fe": 2.29}]}, "structure": {"cell": {"a": 11.327}, "sites": [["Ta", "24e", 0.3031, 0, 0], ["Fe", "32f", 0.1191, 0.1191, 0.1191], ["Fe", "32f", 0.329, 0.329, 0.329], ["Si", "4a", 0, 0, 0], ["Si", "24d", 0, 0.25, 0.25]], "relaxed_in": "r²SCAN", "starting_structure": "a calculated one from the Materials Project", "slab": {"atoms": 58, "thickness_A": 11.3, "surface_cell": {"a": 8.03, "b": 8.03, "gamma": 90.0}}}, "ground_state": {"method": "r²SCAN", "program": "dft", "energy_above_hull_meV_per_atom": 54, "magnetic_order": "antiferromagnetic"}, "notes_on_the_results": {"notes": ["The remaining notes are on the crystal's structure and ground state.", "In its magnetic order, a distortion strains the crystal by up to 0.5% and shifts atoms by up to 0.05 Å, which is averaged out in the structure that is given."]}, "run_times": {"this_property": ["The learned potential PET-OMat, first guess at the structure, which DFT may not use (58 atoms): 13 s on 4 vCPUs (Intel Xeon).", "The learned potential PET-OMat, screening and relaxations of candidate slabs (at most 96 atoms, 1 face): 64 s on 16 vCPUs (AMD EPYC).", "r²SCAN relaxation in a fixed cell (58 atoms, 25 k-points, spin-polarised, cell with vacuum, 6 steps): 3.2 min on 16 vCPUs (AMD EPYC).", "r²SCAN single point, 2 runs (58 atoms, spin-polarised): 2.2 min (294 k-points) and 2.6 min (49 k-points, cell with vacuum) on 16 vCPUs (AMD EPYC).", "Together these used 2.5 vCPU-hours."]}}